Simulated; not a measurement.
{"material": "amorphous Si₈₀Zn₁₂P₈ oxide", "nominal_atomic_percent": {"O": 65.75, "P": 2.74, "Si": 27.4, "Zn": 4.11}, "how_its_cells_were_made": "The learned potential PET-MAD-S 1.6 cooled 6 melts of about 100 atoms (starting temperature 4200 to 4500 K) at 91 to 99 K/ps, with its pressure corrected to DFT's, to 45% of their starting temperature, and then to 300 K in a few ps. VASP, in r²SCAN+rVV10 without spin, then relaxed each glass's atoms and volume at 0 K. Springs kept the hot anions from pairing. So fast a quench leaves more disorder than a real glass has, and the composition may really crystallise or unmix.", "cell": "Number 2 of 6. One cell's values scatter about the glass's.", "atoms_in_the_cell": {"O": 68, "P": 4, "Si": 27, "Zn": 4}, "structure": {"method": "A learned potential's quench, last relaxed in r²SCAN+rVV10 by our DFT code.", "cubic_cell_side_angstrom": 11.412, "positions_angstrom": {"O": [[8.69, 8.55, 0.69], [1.09, 8.3, 5.03], [4.99, 3.4, 9.65], [2.43, 6.0, 9.51], [5.0, 11.33, 7.92], [7.71, 10.76, 11.04], [4.24, 1.05, 10.81], [2.21, 3.08, 10.43], [0.67, 5.06, 10.98], [0.31, 2.37, 3.61], [10.64, 6.72, 4.13], [0.76, 7.5, 10.52], [1.91, 2.39, 5.68], [9.28, 1.17, 9.97], [3.72, 4.11, 5.19], [9.36, 10.82, 6.69], [6.32, 2.1, 3.39], [2.56, 6.4, 0.58], [6.44, 5.61, 5.52], [3.26, 7.0, 4.47], [6.66, 9.49, 7.41], [4.47, 8.43, 2.35], [11.23, 0.89, 5.73], [4.88, 0.61, 1.86], [7.37, 0.12, 8.58], [5.8, 7.78, 0.4], [1.21, 10.62, 10.2], [11.06, 2.9, 10.59], [6.78, 1.76, 10.52], [7.99, 6.29, 11.28], [2.56, 10.53, 3.7], [0.2, 11.18, 2.63], [5.36, 2.97, 0.9], [10.3, 9.24, 3.73], [5.67, 5.8, 10.2], [9.1, 10.79, 1.86], [6.79, 4.66, 8.07], [7.72, 7.02, 7.3], [9.31, 0.25, 4.16], [0.92, 3.19, 1.21], [1.51, 9.02, 1.74], [8.49, 6.37, 2.51], [6.93, 8.07, 9.57], [3.71, 0.36, 5.67], [8.75, 4.72, 6.45], [6.61, 9.7, 1.75], [5.24, 10.31, 4.21], [10.61, 4.53, 2.74], [10.23, 8.37, 6.21], [3.39, 9.23, 5.85], [6.78, 0.3, 6.17], [9.88, 3.15, 8.28], [0.17, 10.0, 7.86], [2.17, 4.43, 7.33], [2.4, 0.08, 7.98], [9.1, 8.99, 8.44], [3.73, 2.69, 2.93], [4.32, 5.3, 2.93], [8.89, 2.01, 6.14], [3.85, 2.31, 7.31], [1.82, 4.5, 3.31], [4.55, 9.96, 0.33], [4.4, 5.47, 7.96], [2.45, 7.06, 7.03], [2.44, 11.41, 1.2], [10.48, 6.71, 1.3], [10.98, 3.53, 5.87], [0.13, 1.11, 8.65]], "P": [[5.32, 8.97, 1.26], [0.98, 3.5, 11.1], [6.45, 11.03, 7.45], [1.64, 6.32, 10.81]], "Si": [[3.41, 4.14, 3.55], [10.93, 8.17, 4.77], [8.89, 7.0, 1.02], [5.16, 2.16, 2.31], [7.37, 5.51, 6.78], [3.67, 0.68, 7.23], [9.58, 3.39, 6.7], [3.95, 0.09, 0.67], [7.63, 8.36, 8.15], [10.1, 6.05, 2.78], [1.68, 10.5, 2.35], [2.81, 5.78, 7.94], [10.14, 9.55, 7.32], [7.78, 0.63, 10.06], [9.62, 0.64, 5.7], [2.96, 3.34, 6.42], [5.46, 4.77, 8.97], [5.28, 2.33, 10.82], [8.05, 9.99, 0.98], [3.77, 10.4, 4.77], [2.54, 7.88, 5.6], [6.64, 6.96, 10.68], [0.99, 11.13, 8.72], [10.45, 2.06, 9.32], [10.14, 10.73, 3.11], [0.4, 2.3, 5.22], [0.56, 3.67, 2.71]], "Zn": [[3.22, 6.92, 2.37], [1.12, 9.18, 11.33], [4.94, 6.09, 4.67], [6.17, 0.5, 4.32]]}}, "density": {"method": "The volume that VASP's r²SCAN+rVV10 gave after the learned potential's quench.", "known_error": "It was 4% from the measured density (root mean square) in 45 oxide glasses and dense films.", "g_per_cm3": 2.49}, "thermal_conductivity": {"method": "Calculated by the harmonic theory of Allen and Feldman, in r²SCAN+rVV10 without spin, by our plane-wave PAW DFT code. That relaxed the cell's atoms again at its volume, to 0.003 eV/Å, and found its force constants by perturbation theory, at 500 eV and Γ. They were interpolated to 4×4×4 wavevectors, with the long-ranged forces of the Born charges. A mode's diffusivity sums its couplings to the others by the heat flux, and we gave that sum's delta function a Gaussian's standard deviation of 1.4 meV, which is four spacings of the lower half of the modes. The modes have Bose–Einstein statistics, and the structure is frozen at every temperature. Anharmonicity, the long free paths of sound waves, any electrons' heat and a film's interfaces are left out.", "known_error": "It usually reads low, and it failed its check on films. For about 55 bulk oxide glasses at room temperature, it gave a median 0.8 of the measured value, and 0.65 to 1.1 for eight in ten. About a quarter of those were measured as diffusivities, which we multiplied by our own heat capacities. For 19 oxide and nitride films the median was 0.8 too, but that range was 0.5 to 1.6, and it predicted the changes between one laboratory's films no better than assuming none. In–Zn and In–Ga–Zn oxides read 0.45 to 0.75, and no oxide of Hf or Zr could be checked. Other temperatures are nearly unchecked, and the cold values can be much lower still, as Si₃N₄'s was at 100 K.", "at_300_k_w_per_m_k": 0.857, "along_x_y_and_z_at_300_k_w_per_m_k": [0.802, 0.832, 0.938], "by_temperature_w_per_m_k": {"100 K": 0.453, "150 K": 0.611, "200 K": 0.719, "250 K": 0.798, "300 K": 0.857, "400 K": 0.941, "500 K": 0.995, "600 K": 1.03}}, "dielectric_response": {"method": "Perturbation theory in r²SCAN+rVV10 by our DFT code, on a shifted 2×2×2 mesh, with the ions' part from the harmonic modes at Γ. One soft mode can dominate that part in a cell.", "known_error": "These weren't themselves checked against measurements. In 356 oxide cells both constants were a median 2% above those of a method in VASP, whose static constant erred by about 25% against measured oxides. That one was 1.6 to 1.8 times too high for five of nine films with much La or Zr, and only 0.4 to 0.6 of the four highest measured constants, those of Nb₂O₅, SrTa₂O₆, LaLuO₃ and a bismuth borate.", "electronic_dielectric_constant": 2.26, "static_dielectric_constant": 4.45, "mean_born_charges_e": {"O": -1.61, "P": 3.58, "Si": 3.24, "Zn": 1.94}}, "run_times": ["r²SCAN+rVV10 relaxation, perturbation theory with a field and Allen–Feldman sums in our DFT code (103 atoms): 511 s on 16 vCPUs (AMD EPYC)."]}